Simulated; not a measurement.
{"formula": "C19H14F3N3", "space_group": "P-1", "property": "relaxed structure and formation energy", "method": {"name": "r²SCAN+rVV10", "program": "dft", "known_error": "On molecular and organic crystals with hydrogen in our tests, none with a Hubbard U, it put 14 formation energies 0.1 eV per atom below their measured enthalpies, and made volumes 5% too small, on average. Its competing phases and elements may have used any of our builds. Put on one zero, their energies agreed within 0.13 meV per atom in nine of ten, but about one magnetic run in fifty ended in another state."}, "notes": ["The hull is built from a list of measured and predicted phases of these elements, in the same method. Most of those were relaxed by a learned potential and then loosely by DFT, which in a few left the potential's cell as it was.", "The formation energy leaves out zero-point energy, which matters with so much hydrogen.", "The cohesive energy is relative to free atoms, and not to free molecules.", "An organic compound can lie far above the hull and still keep, since its bonds change only over high barriers.", "The groups are judged by their atoms' distances, and leave out bonds to metals.", "A label such as C1 counts that element's sites, in the structure's order.", "The formation energy is relative to graphite, H₂ molecules, N₂ molecules and F₂ molecules.", "Our list of phases has no other structure of this formula, so none was compared.", "In a crystal of molecules, the gap in r²SCAN+rVV10 was typically 35 to 45% narrower than by G₀W₀ in our tests."], "values": {"formation_energy_eV_per_atom": -0.199, "energy_above_hull_meV_per_atom": 262, "cohesive_energy_eV_per_atom": 5.23, "band_gap_eV": 2.25, "gap_is_direct": false, "least_direct_gap_eV": 2.29, "density_g_per_cm3": 1.56, "volume_Å3_per_atom": 9.33, "magnetic_order": "none", "covalent_groups_of_non_metals_per_formula_unit": {"C19H14F3N3": 1}, "dimensions_of_bonding": 0, "is_polar": false, "nearest_neighbours_Å": {"C–H": 1.08, "C–N": 1.32, "C–F": 1.33, "C–C": 1.36}, "neighbours": {"C1, C3, C5, C11, C16, C17 and C18": "1 H at 1.08 to 1.09 Å and 2 C at 1.36 to 1.43 Å (C–C–C 120 to 121°)", "C2, C4, C13 and C19": "3 C at 1.39 to 1.50 Å", "C6 and C7": "2 N at 1.32 to 1.39 Å and 1 C at 1.41 to 1.42 Å", "C8 and C10": "3 H at 1.09 Å and 1 C at 1.50 Å", "C9 and C15": "1 N at 1.32 to 1.37 Å and 2 C at 1.38 to 1.51 Å", "C12": "3 F (1 at 1.33, 1 at 1.34 and 1 at 1.37 Å) and 1 C at 1.51 Å", "C14": "1 H at 1.08 Å, 1 N at 1.37 Å and 1 C at 1.38 Å (N–C–C 105°)", "H1, H2, H3, H4, H5, H6, H7, H8, H9, H10, H11, H12, H13 and H14": "1 C at 1.08 to 1.09 Å", "N1": "3 C (1 at 1.37, 1 at 1.38 and 1 at 1.39 Å)", "N2 and N3": "2 C at 1.32 to 1.37 Å (106 to 116° apart)", "F1, F2 and F3": "1 C at 1.33 to 1.37 Å"}, "lowest_mixture_of_other_formulas": [{"formula": "C", "share_of_atoms": 0.474}, {"formula": "NH4F", "space_group": "P-43m", "share_of_atoms": 0.462, "formation_energy_eV_per_atom": -0.962, "structure_is_from": "our own calculations"}, {"formula": "CH4", "space_group": "I-43m", "share_of_atoms": 0.064, "formation_energy_eV_per_atom": -0.258, "structure_is_from": "the Materials Project"}], "energy_above_that_mixture_meV_per_atom": 262}, "structure": {"cell": {"a": 8.72, "b": 10.372, "c": 9.949, "alpha": 66.61, "beta": 63.42, "gamma": 71.37}, "sites": [["C", "2i", -0.0087, 0.2657, 0.0413], ["C", "2i", 0.029, 0.8008, 0.1546], ["C", "2i", 0.0343, 0.8809, 0.3512], ["C", "2i", 0.1012, 0.7197, 0.0481], ["C", "2i", 0.1098, 0.7975, 0.2535], ["C", "2i", 0.1261, 0.0277, 0.6452], ["C", "2i", 0.1325, 0.1079, 0.8415], ["C", "2i", 0.1244, 0.566, 0.6506], ["C", "2i", 0.1495, 0.1721, 0.0246], ["C", "2i", 0.2712, 0.6196, 0.0324], ["C", "2i", 0.2509, 0.4203, 0.4622], ["C", "2i", 0.2562, 0.1614, 0.1146], ["C", "2i", 0.255, 0.4507, 0.585], ["C", "2i", 0.3553, 0.9273, 0.7169], ["C", "2i", 0.3622, 0.8732, 0.6073], ["C", "2i", 0.3736, 0.3149, 0.3993], ["C", "2i", 0.3857, 0.3708, 0.6446], ["C", "2i", 0.4923, 0.7354, 0.4162], ["C", "2i", 0.4951, 0.7643, 0.5411], ["H", "2i", 0.0606, 0.6756, 0.8744], ["H", "2i", 0.0314, 0.6183, 0.5918], ["H", "2i", 0.0942, 0.8829, 0.4253], ["H", "2i", 0.0519, 0.5229, 0.7765], ["H", "2i", 0.1502, 0.4816, 0.4146], ["H", "2i", 0.1882, 0.6485, 0.6361], ["H", "2i", 0.2341, 0.7286, 0.2486], ["H", "2i", 0.2599, 0.5289, 0.1394], ["H", "2i", 0.3141, 0.5785, 0.9336], ["H", "2i", 0.3724, 0.672, 0.014], ["H", "2i", 0.3674, 0.294, 0.3035], ["H", "2i", 0.3931, 0.7984, 0.3674], ["H", "2i", 0.3916, 0.3925, 0.7402], ["H", "2i", 0.4418, 0.9099, 0.7751], ["N", "2i", 0.2049, 0.0252, 0.741], ["N", "2i", 0.2203, 0.9359, 0.5639], ["N", "2i", 0.2205, 0.0933, 0.9279], ["F", "2i", 0.1557, 0.1873, 0.2532], ["F", "2i", 0.3591, 0.0356, 0.1417], ["F", "2i", 0.3624, 0.2617, 0.0319]], "relaxed_in": "r²SCAN+rVV10", "before_relaxation": {"source": "a measured one from the Crystallography Open Database", "space_group": "P-1", "cell": {"a": 9.092, "b": 9.849, "c": 10.428, "alpha": 68.9, "beta": 69.39, "gamma": 72.67}, "sites": [["C", "2i", 0.0064, 0.2547, 0.0293], ["C", "2i", 0.0153, 0.8123, 0.1606], ["C", "2i", 0.023, 0.8911, 0.3528], ["C", "2i", 0.0853, 0.7353, 0.0564], ["C", "2i", 0.0944, 0.8118, 0.2586], ["C", "2i", 0.133, 0.0218, 0.6421], ["C", "2i", 0.141, 0.1038, 0.8341], ["C", "2i", 0.142, 0.5474, 0.6594], ["C", "2i", 0.1597, 0.171, 0.0113], ["C", "2i", 0.2519, 0.6446, 0.0398], ["C", "2i", 0.2575, 0.4026, 0.478], ["C", "2i", 0.2655, 0.1681, 0.0951], ["C", "2i", 0.2686, 0.4365, 0.5919], ["C", "2i", 0.3574, 0.9304, 0.709], ["C", "2i", 0.3627, 0.8754, 0.6033], ["C", "2i", 0.3737, 0.3027, 0.4151], ["C", "2i", 0.4028, 0.363, 0.6404], ["C", "2i", 0.4796, 0.7379, 0.4218], ["C", "2i", 0.49, 0.7699, 0.5369], ["H", "2i", 0.0325, 0.6988, 0.901], ["H", "2i", 0.0376, 0.5494, 0.6507], ["H", "2i", 0.0826, 0.896, 0.4148], ["H", "2i", 0.1086, 0.5022, 0.7568], ["H", "2i", 0.1579, 0.4483, 0.4475], ["H", "2i", 0.1706, 0.6415, 0.6374], ["H", "2i", 0.2067, 0.7551, 0.2501], ["H", "2i", 0.2619, 0.554, 0.1122], ["H", "2i", 0.2872, 0.6101, 0.9606], ["H", "2i", 0.327, 0.7004, 0.0274], ["H", "2i", 0.3661, 0.2805, 0.3413], ["H", "2i", 0.393, 0.784, 0.3864], ["H", "2i", 0.4112, 0.3802, 0.726], ["H", "2i", 0.4387, 0.9162, 0.7547], ["N", "2i", 0.2117, 0.023, 0.7349], ["N", "2i", 0.2221, 0.9338, 0.5628], ["N", "2i", 0.2298, 0.094, 0.9163], ["F", "2i", 0.183, 0.2061, 0.2137], ["F", "2i", 0.3541, 0.0361, 0.1372], ["F", "2i", 0.3669, 0.2585, 0.0209]]}}, "measured": ["Measured at an unlisted temperature: a = 9.092 Å, b = 9.849 Å, c = 10.428 Å, α = 68.90°, β = 69.39° and γ = 72.67° (Fun et al., Acta Crystallographica C, 1996; COD 2005387). The relaxed volume is 9.0% smaller. In the measured cell, the relaxed fractional coordinates put the farthest atom 0.74 Å from its measured place. One C atom's 3 nearest F in the measured crystal lie at a mean of 1.32 Å, and in the relaxed one the same atoms lie at a mean of 1.35 Å. Either the calculation or the measurement may be at fault, since published coordinates are often much less sure than the cell."], "notes_on_the_results": {"notes": ["DFT reaches this structure both by itself and after a learned potential has taken the relaxation's first steps. No distortion of lower symmetry was looked for, except any that an order of spins or orbitals brings, so the crystal may be unstable against one.", "Its volume ends 9% smaller than in the measured structure from which it began. The calculation leaves out thermal and zero-point expansion.", "The strongest bonds, judged by their lengths, form separate C₁₉H₁₄N₃F₃ groups, and the shortest contact between those is H–H at 2.19 Å. Between atoms other than H it is F–F at 2.97 Å.", "The NH₄F in the mixture lies 11 meV per atom below a measured form, which is in space group P6_3mc (COD 2107259).", "No moments survive from a start with parallel spins.", "The band gap is indirect, from the zone-boundary point k = (0, 0, 0.5) to the zone-boundary point k = (0.5, 0, 0.5). The least direct gap lies at a point near k = (0.53, −0.08, 0.33). Here k is in the reciprocal axes of the conventional cell."]}, "run_times": {"relaxation_and_ground_state": ["The learned potential PET-MAD, first guess at the structure, which DFT may not use (78 atoms): 80 s on 4 vCPUs (AMD EPYC).", "r²SCAN+rVV10 single point, 2 runs (78 atoms, 12 k-points, spin-polarised): 24 to 28 s each on 16 vCPUs (Intel Xeon).", "r²SCAN+rVV10 relaxation, 5 runs (78 atoms): from 6 s (12 k-points, 2 steps) to 1.7 min (8 k-points, 19 steps) on 16 vCPUs, summing to 4.1 min.", "r²SCAN+rVV10 single point with band energies, 3 runs (78 atoms, 12 k-points): from 26 s (bands at 15 k-points) to 88 s (bands at 70 k-points) on 16 vCPUs (Intel Xeon), summing to 3.2 min.", "Together these used 2.3 vCPU-hours."]}}